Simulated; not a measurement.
{"formula": "InTe5", "space_group": "Cm", "property": "surface energy and work function", "of": {"face": "(1 0 0)", "terminations": ["Te, with Te at 0.34 Å and Te at 1.03 Å beneath it as cut", "Te, with Te at 0.36 Å and In at 1.37 Å beneath it as cut"]}, "method": {"name": "r²SCAN+rVV10 on a slab", "program": "dft", "known_error": "In our r²SCAN tests, work functions were 0.2 eV too low on average and up to 0.7 (37 faces of 16 crystals), and five elements' mean surface energies within 21% of measurement; compounds' are untested."}, "notes": ["The surface stress is rough: in our test on one face of a metal, it went from 0.8 to 1.9 N/m with the mesh and the thickness.", "The slab's two sides differ, so its energy and stress are their means, and any pair of numbers is in the order of the terminations.", "The slab is bare and stoichiometric. A learned potential (PET-OMat) chose its cut and starting positions, from which r²SCAN+rVV10 relaxed it, with its middle held. A reconstruction may have been missed, and no other thickness was tried.", "The values leave out spin–orbit coupling."], "caution": "Some of these results are doubtful; see the notes after them.", "structure": {"cell": {"a": 7.646, "b": 4.275, "c": 11.483, "beta": 91.01}, "sites": [["In", "2a", 0, 0, 0], ["Te", "2a", 0.0676, 0, 0.4991], ["Te", "2a", 0.3209, 0, 0.8567], ["Te", "2a", 0.3675, 0, 0.3366], ["Te", "2a", 0.6576, 0, 0.1462], ["Te", "2a", 0.7026, 0, 0.6614]], "relaxed_in": "r²SCAN+rVV10", "starting_structure": "a calculated one from the Alexandria database", "slab": {"atoms": 24, "thickness_A": 15.3, "surface_cell": {"a": 4.28, "b": 11.48, "gamma": 90.0}}}, "values": {"mean_surface_energy_J_per_m2": 0.34, "work_function_eV": [5.03, 4.2], "mean_tensile_surface_stress_averaged_over_directions_N_per_m": 0.3, "outer_atoms_move_out_from_slab_middle_A": [{"Te": 0.14}, {"Te": -0.28}]}, "ground_state": {"method": "r²SCAN+rVV10", "program": "dft", "energy_above_hull_meV_per_atom": 97, "magnetic_order": "none"}, "notes_on_the_results": {"notes": ["Relaxing forms new Te–Te bonds of 2.81 Å in place of severed ones.", "The atoms of so soft a crystal can stay where the learned potential left them, with forces under the limit, so the outer atoms' moves are unsure.", "The cut breaks 8.1 Te–Te (2.98 to 3.38 Å) and 4.1 In–Te (2.98 to 3.13 Å) bonds per nm², besides 4.1 Te–Te (3.44 Å) contacts, for the two new faces together.", "Another cut of this face gives 0.35 J/m², as the mean of its two sides.", "The remaining notes are on the crystal's structure and ground state.", "The crystal's relaxation moved far from the starting structure."]}, "run_times": {"this_property": ["The learned potential PET-OMat, first guess at the structure, which DFT may not use (6 atoms): 11 s on 4 vCPUs (AMD EPYC).", "The learned potential PET-OMat, screening and relaxations of candidate slabs, 3 runs (at most 112 atoms): from 29 s (1 face) to 4.9 min (15 faces) on 16 vCPUs (AMD EPYC), summing to 7.4 min.", "r²SCAN+rVV10 relaxation in a fixed cell, 5 runs (cell with vacuum): from 90 s (12 atoms, 45 k-points, 11 steps) to 9.9 min (60 atoms, 18 k-points, 13 steps) on 16 vCPUs, summing to 21 min.", "r²SCAN+rVV10 relaxation in a fixed cell (6 atoms, 81 k-points, cell with vacuum, 6 steps): 69 s on 4 vCPUs (AMD EPYC 7R32).", "r²SCAN+rVV10 single point, 7 runs: from 36 s (6 atoms, 1,105 k-points) to 3.8 min (60 atoms, 26 k-points, cell with vacuum) on 16 vCPUs, summing to 10 min.", "r²SCAN+rVV10 single point, 4 runs: from 36 s (6 atoms, 169 k-points, cell with vacuum) to 3.3 min (12 atoms, 546 k-points) on 4 vCPUs, summing to 6.4 min.", "Together these used 11 vCPU-hours.", "These runs were for 6 cuts of its faces together."]}}